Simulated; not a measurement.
{"formula": "PaVO4F", "space_group": "C2/m", "property": "effective masses", "method": {"name": "r²SCAN without spin–orbit coupling or phonons, as the bare bands' conductivity masses, averaged over each edge's carriers at 300 K", "program": "The DFT code and BoltzTraP2 26.3.1"}, "notes": ["A carrier's mass is the harmonic mean over directions.", "The distance to the next band is the least at one k-point, among the states within 0.1 eV of the edge.", "The moments are held in their order, which a real crystal may have lost at 300 K. Another order, even of nearly the same energy, can halve or double a heavy mass.", "Values are capped at 50 mₑ. A heavier mass is only rough, and the interpolation's noise can make it far too light.", "In reality an actinide's 5f bands are much changed by spin–orbit coupling and by correlation, which are left out, so the figures for any edge that is made of them are only a rough guide.", "Coordinates of k are in the reciprocal axes of the conventional cell.", "The remaining notes are on the crystal's structure and ground state.", "Few compounds of Pa have been made, so a missing competing phase is likelier than usual.", "r²SCAN can choose the wrong magnetic order, or give one to a crystal that really has none."], "caution": "Some of these results are doubtful; see the notes after them.", "structure": {"cell": {"a": 9.545, "b": 6.883, "c": 6.808, "beta": 107.46}, "sites": [["Pa", "4i", 0.2204, 0, 0.1101], ["V", "4i", 0.3536, 0, 0.6996], ["O", "4i", 0.2505, 0, 0.4477], ["O", "4i", 0.4575, 0, 0.236], ["O", "8j", 0.2042, 0.311, 0.1487], ["F", "4i", 0.0176, 0, 0.8309]], "relaxed_in": "r²SCAN", "starting_structure": "a calculated one from the Alexandria database"}, "values": {"electron_mass_mₑ": 5.7, "electron_masses_by_direction_mₑ": {"at 12° from [10−1]": 2.8, "at 7° from [101]": 11, "along b": 12}, "electron_density_of_states_mass_mₑ": 6.6, "effective_density_of_conduction_states_at_300_K_per_cm3": 4.2e+20, "conduction_bottom_at": "Γ", "distance_to_the_next_conduction_band_of_its_spin_eV": 0.2, "hole_mass_mₑ": 9.3, "hole_masses_by_direction_mₑ": {"along b": 3.5, "at 5° from a": 26, "at 5° from the normal to the ab plane": "over 50"}, "hole_density_of_states_mass_mₑ": 15, "effective_density_of_valence_states_at_300_K_per_cm3": 1.5e+21, "valence_top_at": "near k = (0.01, 0.55, 0.47)", "distance_to_the_next_valence_band_of_its_spin_eV": 2.67}, "ground_state": {"method": "r²SCAN", "program": "dft", "energy_above_hull_meV_per_atom": 62, "magnetic_order": "antiferromagnetic"}, "notes_on_the_results": {"notes": ["Holes, whose edge lies at a point near k = (0.01, 0.55, 0.47): 3.55 mₑ along b, 26.2 at 5° from a and 250 at 5° from the normal to the ab plane, with a harmonic mean of 9.26. Their density-of-states mass, with all bands and valleys, is 15.1 mₑ. At the edge's own wavevector, the next band of its spin lies 3.17 eV lower. Among the states within 0.1 eV of the edge, that vertical distance falls to about 2.67 eV.", "HSE06 puts the valence top at zone-boundary point k = (0.5, 0.5, 0), so the holes' masses may differ from these.", "The gap of these bands, 0.55 eV, is well under HSE06's, 2.48, but HSE06 can overstate the gaps of such compounds, so either may be the nearer.", "The real crystal may be a metal, without these band edges.", "The remaining notes are on the crystal's structure and ground state.", "Without a U, the gap in r²SCAN of a compound with moments on an open d shell can be several times too narrow."], "on_the_method": {"known_error": "We have no test on magnets or on bands as narrow as its electrons' and holes', whose masses depend strongly on the functional, and whose real carriers often hop as small polarons."}}, "run_times": {"this_property": ["r²SCAN single point with band energies, 5 runs (14 atoms, 192 k-points, spin-polarised): from 19 s (bands at 1 k-point) to 85 s (bands at 320 k-points) on 16 vCPUs, summing to 4.6 min.", "BoltzTraP2, band interpolation and Boltzmann transport (14 atoms, 10 bands, 330 irreducible k-points): 8 s on 4 vCPUs (Intel Xeon).", "Together these used 74 vCPU-minutes."]}}